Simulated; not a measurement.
{"formula": "Co3N", "space_group": "P6_322", "property": "core-level shift in X-ray photoemission", "of": {"line": "Co 2p", "reference": "CoTe₂, in space group 164"}, "method": {"name": "r²SCAN without spin–orbit coupling, with a core electron lifted to the Fermi level on one atom in a supercell of 48 atoms, and the valence electrons relaxed (ΔSCF). Our own script subtracts the reference crystal's result", "program": "VASP 6.6.1", "known_error": "Our only tests on magnets were ten lines of Fe, Co, Ni, NiO, Co₃Sn₂S₂, CuBi₂O₄ and VN (to which r²SCAN gives moments), of which divalent Cu's lay 1.5 eV below the measured one, and the others from 0.7 below to 0.4 above, while in ionic oxides without moments most lines were about 1 eV too high."}, "notes": ["A positive shift is a higher binding energy than the reference's. The initial-state part is from the level's depth in the ground state, and the screening part is positive where the hole is screened less well than in the reference. Satellites, vibrations and surfaces are left out.", "The level's depth is from the crystal's own cell, and the screening part from two runs of the supercell with the same settings, with the hole and without. There the hole's atom is a species of its own, and the others may have softer PAW files.", "The reference was calculated at its structure as relaxed in r²SCAN+rVV10.", "The remaining notes are on the crystal's structure and ground state.", "r²SCAN can give a metal moments that are too large, or that the real one lacks, and can choose the wrong order.", "r²SCAN puts the magnetic metals Cr, Fe and Co too low in energy beside many of their compounds, so this crystal's energy above the hull may be too high."], "caution": "Some of these results are doubtful; see the notes after them.", "structure": {"cell": {"a": 4.538, "c": 4.339}, "sites": [["Co", "6g", 0.3263, 0, 0], ["N", "2c", "1/3", "2/3", 0.25]], "relaxed_in": "r²SCAN", "starting_structure": "a calculated one from the Materials Cloud three-dimensional crystals database, as copied in the data set Massive Atomic Diversity"}, "values": {"binding_energy_from_the_fermi_level_eV": 778.28, "binding_energy_shift_eV": 0.22, "initial_state_part_eV": 0.86, "screening_part_eV": -0.63, "counted_from": "the Fermi level", "reference_counted_from": "the Fermi level"}, "ground_state": {"method": "r²SCAN", "program": "our DFT code", "energy_above_hull_meV_per_atom": 174, "magnetic_order": "antiferromagnetic"}, "notes_on_the_results": {"notes": ["The spins were started in the crystal's antiferromagnetic order. The reference, CoTe₂, is calculated with no moments allowed, so any shift includes what the moments themselves do. The calculated moment on Co, if it is real, would split the line into a multiplet. That is left out, since the level is averaged over both spins, so a spectrum's tallest peak may lie elsewhere. The hole changes its atom's valence moment from 1.4 to 0.1 μB. A real line then has satellites, and this is the energy of its best screened part.", "The remaining notes are on the crystal's structure and ground state.", "In its magnetic order, a distortion shifts atoms by up to 0.03 Å, which is averaged out in the structure that is given."]}, "run_times": {"this_property": ["VASP, r²SCAN ground state with its core levels, 2 runs: 1.9 min (3 atoms, 3,600 k-points) and 20 min (16 atoms, 600 k-points, spin-polarised) on 16 vCPUs (AMD EPYC).", "VASP, r²SCAN ΔSCF core-level binding energy from a ground state and a core-hole run, 2 runs: 18 min (54 atoms, 25 k-points) and 1.8 h (48 atoms, 4×4×4 k-mesh, spin-polarised) on 16 vCPUs (AMD EPYC).", "Together these used 39 vCPU-hours.", "Its runs, timed or not, include those on its reference."]}}